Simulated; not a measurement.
{"formula": "ErZnAsO", "space_group": "P4/nmm", "property": "surface energy and band edges", "of": {"face": "(1 0 1)", "termination": "As, with ZnO at 0.65 Å beneath it as cut"}, "method": {"name": "r²SCAN on a slab, with HSE06 for the band edges that are marked so", "program": "our DFT code", "known_error": "In our tests on ten faces, ionisation energies were on average 0.4 eV off in HSE06 and 0.8 in r²SCAN, and up to 1.1 and 1.7 too low (MgO), and seven faces' affinities 0.3 and 0.4 eV off on average, and up to 0.9 and 1.2; the surface energy is untested."}, "notes": ["The band edges are the crystal's own, and leave out the face's states in the gap.", "The cut breaks 10.6 Er–As (3.26 Å), 5.3 Er–O (2.22 Å) and 5.3 Zn–As (2.53 Å) bonds per nm², besides 5.3 Zn–Zn (2.76 Å) contacts, for the two new faces together.", "The band edges leave out the 4f levels of Er, which may really lie in the gap and set the ionisation energy or the affinity.", "The slab is bare and stoichiometric. A learned potential (PET-OMat) chose its cut and starting positions, from which r²SCAN relaxed it, with its middle held. A reconstruction may have been missed.", "The remaining notes are on the crystal's structure and ground state.", "Er is calculated as trivalent, with its 4f electrons held in the core, so their moment and levels are left out. Its PAW file is pslibrary's, regenerated with an added f projector that was set by agreement with VASP.", "The gap in r²SCAN is typically 20 to 30% too narrow, by our tests."], "values": {"surface_energy_J_per_m2": 0.99, "ionisation_energy_eV": 4.93, "electron_affinity_eV": 3.37, "ionisation_energy_hse06_eV": 5.11, "electron_affinity_hse06_eV": 3.37, "gap_at_face_eV": 1.21, "filled_surface_states_above_valence_top_eV": 0.35, "tensile_surface_stress_averaged_over_directions_N_per_m": 1.1, "outer_atoms_move_out_from_slab_middle_A": {"As": 0.17}}, "structure": {"origin_choice": 2, "cell": {"a": 3.901, "c": 8.821}, "sites": [["Er", "2c", 0.25, 0.25, 0.3799], ["Zn", "2a", 0.75, 0.25, 0], ["As", "2c", 0.25, 0.25, 0.817], ["O", "2b", 0.75, 0.25, 0.5]], "relaxed_in": "r²SCAN", "starting_structure": "a calculated one from the Materials Project", "slab": {"atoms": 40, "thickness_A": 17.8, "surface_cell": {"a": 3.9, "b": 9.65, "gamma": 90.0}}}, "ground_state": {"method": "r²SCAN", "program": "our DFT code", "energy_above_hull_meV_per_atom": 0, "magnetic_order_without_4f_moments": "none"}, "notes_on_the_results": {"notes": ["Another cut of this face gives 0.96 J/m²."]}, "run_times": {"this_property": ["The learned potential PET-OMat, first guess at the structure, which DFT may not use (8 atoms): 10 s on 4 vCPUs (AMD EPYC).", "The learned potential PET-OMat, screening and relaxations of candidate slabs, 3 runs (at most 128 atoms): from 41 s (1 face) to 3.2 min (12 faces) on 16 vCPUs, summing to 4.9 min.", "Our DFT code, r²SCAN relaxation in a fixed cell, 9 runs (cell with vacuum): from 14 s (32 atoms, 9 k-points, 5 steps) to 46 s (48 atoms, 49 k-points, 4 steps) on 16 vCPUs (AMD EPYC), summing to 4.3 min.", "Our DFT code, r²SCAN single point, 12 runs: from 8 s (8 atoms, 108 k-points) to 53 s (32 atoms, 12 k-points, cell with vacuum) on 4 vCPUs (AMD EPYC), summing to 5.8 min.", "Our DFT code, r²SCAN single point, 7 runs: from 20 s (40 atoms, 18 k-points, cell with vacuum) to 84 s (48 atoms, 100 k-points, cell with vacuum) on 16 vCPUs (AMD EPYC), summing to 4.6 min.", "Our DFT code, r²SCAN single point with band energies, 3 runs (bands at 21 k-points, cell with vacuum): from 41 s (40 atoms, 18 k-points) to 47 s (48 atoms, 12 k-points) on 16 vCPUs (AMD EPYC), summing to 2.2 min.", "Our DFT code, r²SCAN single point with band energies (8 atoms, 64 k-points, bands at 1 k-point): 7 s on 4 vCPUs (AMD EPYC).", "Our DFT code, HSE06 single point with band energies (8 atoms, 64 k-points, bands at 1 k-point): 26 s on 16 vCPUs (AMD EPYC).", "Our DFT code, HSE06 single point, 4 runs (cell with vacuum): from 5.0 min (24 atoms, 8 k-points) to 46 min (32 atoms, 16 k-points) on 16 vCPUs (AMD EPYC), summing to 1.7 h.", "Together these used 32 vCPU-hours.", "These runs were for 5 cuts of its faces together."]}}